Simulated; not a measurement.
{"formula": "Ag2Te2O7", "space_group": "Imma", "property": "surface energy and work function", "of": {"face": "(1 1 0)", "terminations": ["O, with O at 0.43 Å and 2 O at 0.99 Å beneath it as cut", "O, with 2 O at 0.56 Å beneath it as cut"]}, "method": {"name": "r²SCAN on a slab", "program": "dft", "known_error": "In our r²SCAN tests, work functions were 0.2 eV too low on average and up to 0.7 (37 faces of 16 crystals), and five elements' mean surface energies within 21% of measurement; compounds' are untested."}, "notes": ["The surface stress is rough: in our test on one face of a metal, it went from 0.8 to 1.9 N/m with the mesh and the thickness.", "The slab's two sides differ, so its energy and stress are their means, and any pair of numbers is in the order of the terminations.", "The slab is bare and stoichiometric. A learned potential (PET-OMat) chose its cut and starting positions, from which r²SCAN relaxed it, with its middle held. A reconstruction may have been missed, and no other thickness was tried.", "The values leave out spin–orbit coupling.", "The remaining notes are on the crystal's structure and ground state.", "r²SCAN puts Cu's and Ag's filled d levels too high, so such a compound's gap is typically 0.8 to 1.5 eV too narrow, and can close."], "values": {"mean_surface_energy_J_per_m2": 0.82, "work_function_eV": [6.89, 5.91], "mean_tensile_surface_stress_averaged_over_directions_N_per_m": 2.0, "outer_atoms_move_out_from_slab_middle_A": [{"O": -0.14}, {"O": -0.3}]}, "structure": {"cell": {"a": 7.299, "b": 10.229, "c": 7.578}, "sites": [["Ag", "4a", 0, 0, 0], ["Ag", "4c", 0.25, 0.25, 0.25], ["Te", "4b", 0, 0, 0.5], ["Te", "4d", 0.25, 0.25, 0.75], ["O", "4e", 0, 0.25, 0.8394], ["O", "8h", 0, 0.0837, 0.2826], ["O", "16j", 0.2023, 0.1205, 0.5731]], "relaxed_in": "r²SCAN", "starting_structure": "a calculated one from the Materials Project", "slab": {"atoms": 44, "thickness_A": 11.9, "surface_cell": {"a": 7.34, "b": 7.34, "gamma": 117.8}}}, "ground_state": {"method": "r²SCAN", "program": "dft", "energy_above_hull_meV_per_atom": 0, "magnetic_order": "none"}, "notes_on_the_results": {"notes": ["The cut breaks 8.4 Ag–O (2.51 to 2.56 Å) and 6.3 Te–O (1.95 to 2.00 Å) bonds per nm², besides 2.1 Ag–O (2.83 Å) contacts, for the two new faces together.", "Another cut of this face gives 0.81 J/m², as the mean of its two sides.", "The remaining notes are on the crystal's structure and ground state.", "Spin–orbit coupling takes the ground state's density of states at the Fermi level from 0.09 to 0.04 per eV per atom."]}, "run_times": {"this_property": ["The learned potential PET-OMat, first guess at the structure, which DFT may not use (22 atoms): 9 s on 4 vCPUs (AMD EPYC).", "The learned potential PET-OMat, screening and relaxations of candidate slabs, 3 runs (at most 112 atoms): from 5.3 min (1 face) to 17 min (13 faces) on 16 vCPUs (AMD EPYC), summing to 31 min.", "r²SCAN relaxation in a fixed cell, 7 runs (cell with vacuum): from 1.8 min (44 atoms, 25 k-points, 7 steps) to 10 min (88 atoms, 15 k-points, 13 steps) on 16 vCPUs (Intel Xeon), summing to 41 min.", "r²SCAN single point, 13 runs: from 24 s (22 atoms, 704 k-points) to 10 min (88 atoms, 40 k-points, cell with vacuum) on 16 vCPUs, summing to 52 min.", "Together these used 33 vCPU-hours.", "These runs were for 7 cuts of its faces together."]}}